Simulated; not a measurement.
{"step": "Pt(CH3)(Cp)* → Pt(Cp)* + CH3*", "abbreviations": {"Cp": "cyclopentadienyl, C5H5"}, "face": "PtSi(011)", "about": "Part of a network of reactions for the thermal atomic layer deposition of PtSi on itself. The slab was cut from the crystal at rev-vdW-DF2's lattice (a = 5.657, b = 3.626, c = 5.967 Å), and is 8.2 Å thick, with its lowest 50% of atoms held and Si outermost. In rev-vdW-DF2 it had the lowest surface energy of 37 endings of 9 low-index faces that aren't polar, each in its smallest cell, at chemical potentials midway between those of the film's equilibria with its two neighbouring solids. In rev-vdW-DF2's tests of this slab with Cl, CO and an adatom, a finer k-mesh than the energies' moved an energy of adsorption by up to 0.02 eV (1.4%), and more held layers by 0.11 eV (9.7%), where the percentages are of those energies' mean size.", "method": "Plane-wave PAW DFT in our DFT code. rev-vdW-DF2 made the structures and vibrations, from starts that learned potentials proposed, and r²SCAN+rVV10, optB88-vdW and RPBE are single points on those structures. optB88-vdW is close kin to rev-vdW-DF2, so their agreement shows little, and RPBE has no dispersion, so it binds large fragments too weakly. A star marks what is adsorbed. Each fragment is alone in its cell on a clean face, where a film that grows is crowded and rough. Energies are electronic, with no zero-point energy unless they say so. The slab is Pt48Si48, with its lowest 48 atoms held, in a cell of 1.58 nm² by 27.5 Å, with a dipole correction. Its k-mesh is 2×2 shifted for structures and 2×2 shifted for energies, which are extrapolated from a Gaussian smearing of 0.2 eV. Each energy had a search for lower electronic states. rev-vdW-DF2's also tested for a magnet, and the other methods have spin only where it found one. Wavenumbers are with the slab held still, so by the reduced mass the stretch of a bond to one of its atoms is too low, by up to about half where that atom is much the lighter. Reactants and products are each at their lowest found, and apart, from runs that aren't among those timed here. Atoms count as bonded within 1.22 times the sum of their covalent radii plus 0.1 Å, and hollows of different stacking aren't told apart.", "search": "The learned potential PET-MAD began 18 scans and 40 guesses with the bonds half made, and refined the lowest, which it also tried at 24 other places. Another learned potential climbed from 32 copies of the lowest tops. DFT tried 2 of the lowest paths, and a lower one may exist. Moves between sites and conformers are taken to be faster than the step. One calculator jumped between all these structures, which is the likely cause of any warning on its trajectory's energy.", "known_errors": ["Against 15 barriers of small molecules on Ru, Rh, Ir and NiAl, derived from measurements (three are those of functionals that match molecular beams, one of them RPBE), the mean absolute error was 0.41 eV (46% of the mean size) in rev-vdW-DF2, 0.50 (55%) in r²SCAN+rVV10, 0.35 (39%) in optB88-vdW and 0.16 (18%) in RPBE. On average rev-vdW-DF2 put the 7 from the gas 0.56 eV (77%) too low, the 5 splittings on the surface 0.29 eV (31%) too low and the 3 recombinations 0.28 eV (22%) too high. In rev-vdW-DF2, 29 differences between them of over 0.2 eV (0.87 on average) were 58% off, and 86% had the right sign. So rev-vdW-DF2 missed our pass mark (0.2 eV and 25%, with differences under 50% off and 85% right in sign). RPBE met it. Trends between faces are barely tested. No measured case had a halogen, a precursor or a large ligand, or was on Mo or a silicide.", "In all 26 whole reactions that were checked against tabulated enthalpies (of metal halides, carbonyls and RuO₄), all four methods put the way from the gaseous precursor to the film too far uphill, by a mean 1.6 to 1.9 eV a molecule (47% to 57% of the mean size). Their spread doesn't show this error, and how it's shared among the steps is unknown.", "A random 162 steps were searched again on PET-MAD alone, about three times as hard and from another seed. In rev-vdW-DF2 its top was over 0.1 eV lower (about 14% of a typical barrier) in 24, and that much higher in 11. Only 10 of the lower ones were converged saddles that lead to the products, and those were at most 0.5 eV lower.", "As a test of the program alone, VASP made r²SCAN+rVV10 single points on the same structures for 1099 steps of smaller fragments without spin. Its barriers differed from our DFT code's by a mean 0.004 eV (0.6% of their mean size), and by at most 0.03."], "outcome": "The top is a saddle that was converged on DFT's forces, with a negative curvature along its mode. DFT relaxations from its two sides gave the structures before and after it. Those could stop at 0.05 eV/Å, so either may be a shelf and no true minimum. The saddle's mode hardly changes the reacting Pt–C distance, so it's mainly another motion, such as a turn, a slide or an approach to the slab.", "top_above_the_reactants_eV": {"rev-vdW-DF2": 0.34, "r²SCAN+rVV10": 0.39, "optB88-vdW": 0.39, "RPBE": 0.18, "range": "0.21 eV, 65% of their mean size (0.05 eV without RPBE)"}, "reaction_energy_eV": {"rev-vdW-DF2": -1.23, "r²SCAN+rVV10": -1.39, "optB88-vdW": -1.16, "RPBE": -1.39, "range": "0.23 eV, 18% of their mean size (0.23 eV without RPBE)", "signs": "agree"}, "rates": {"about": "By transition-state theory, at kT/h over the highest in free energy of the top and the two sides, with no tunnelling, diffusion or count of equivalent paths. Where two fragments meet, a constant is per site, and is to be multiplied by both coverages. The adsorbate's atoms vibrate harmonically on a rigid slab, with imaginary modes and those under 50 cm⁻¹ raised to that, which understates the entropy of what is loosely bound.", "°C": [200, 300, 400], "forward": {"rev-vdW-DF2_zero_point_change_to_the_top_eV": -0.05, "rev-vdW-DF2_prefactor_over_the_top_at_300_°C_per_s": "5.5e+12", "log10_rate_constant_per_s": {"rev-vdW-DF2": [9.6, 10.2, 10.6], "r²SCAN+rVV10": [9.0, 9.7, 10.2], "optB88-vdW": [9.0, 9.7, 10.2], "RPBE": [11.3, 11.6, 11.8], "range": [2.3, 1.9, 1.6], "range_without_RPBE": [0.6, 0.5, 0.4]}}, "backward": {"rev-vdW-DF2_zero_point_change_to_the_top_eV": -0.02, "rev-vdW-DF2_prefactor_over_the_top_at_300_°C_per_s": "4.5e+12", "log10_rate_constant_per_s": {"rev-vdW-DF2": [-3.9, -1.0, 1.0], "r²SCAN+rVV10": [-6.2, -2.9, -0.6], "optB88-vdW": [-3.7, -0.8, 1.2], "RPBE": [-3.9, -1.0, 1.1], "range": [2.5, 2.1, 1.8], "range_without_RPBE": [2.5, 2.1, 1.8]}}}, "in_rev-vdW-DF2": {"apart": {"Pt(CH3)(Cp)*": "Pt to 3 Pt and 3 Si; C to 1 Si (×2)", "Pt(Cp)*": "Pt to 4 Pt and 2 Si; C to 1 Si (×2)", "CH3*": "C to 1 Si"}, "along_the_path": {"before": {"eV_against_the_top_on_the_structures_mesh": 0.0, "parting_Pt1–C2_Å": 2.15, "bonded": "Pt to 2 Pt and 2 Si; C to 1 Si (×2)"}, "top": {"eV_against_the_top_on_the_structures_mesh": 0.0, "parting_Pt1–C2_Å": 2.19, "bonded": "Pt to 2 Pt and 2 Si; C to 1 Si (×2)"}, "after": {"eV_against_the_top_on_the_structures_mesh": -0.89, "parting_Pt1–C2_Å": 3.4, "bonded": "Pt to 4 Pt and 2 Si; C to 1 Si (×3)"}}, "at_the_top": {"bonds_to_the_slab_Å": {"Pt1–Si(s)": [2.33, 2.83], "Pt1–Pt(s)": [2.84, 3.0], "C10–Si(s)": [1.97], "C12–Si(s)": [2.01]}, "own_bonds_Å": {"Pt1–C2": 2.19, "Pt1–C6": 2.47, "Pt1–C8": 2.23, "C6–C8": 1.45, "C8–C10": 1.54, "C10–C12": 1.57, "C6–C14": 1.38, "C12–C14": 1.46}, "bader_charge_e": -1.44, "bader_charges_e": {"Pt1": -0.29, "C2": -0.21, "C6": -0.06, "C8": -0.06, "C10": -0.56, "C12": -0.5, "C14": -0.04}, "work_function_eV": {"clean": 5.07, "with_it": 4.37}, "d_band_centre_of_the_bonded_atoms_when_clean_eV": -3.4, "largest_move_of_a_slab_atom_Å": 0.24, "wavenumbers_cm-1": "21i 45 78 92 122 146 174 203 239 243 328 361 413 552 636 716 730 749 752 753 834 869 887 934 984 1011 1022 1055 1088 1133 1189 1205 1258 1345 1398 1405 1443 2862 2890 2976 2985 3052 3062 3104 3132", "structure_Å": "Pt1 0.00 0.00 0.85; C2 -1.42 0.68 2.37; H3 -0.82 1.37 2.99; H4 -2.37 1.21 2.16; H5 -1.69 -0.24 2.90; C6 1.32 -0.53 2.86; H7 0.48 -0.55 3.56; C8 1.73 0.63 2.10; H9 1.48 1.65 2.41; C10 3.19 0.36 1.68; H11 3.82 0.75 2.51; C12 3.28 -1.21 1.77; H13 4.28 -1.59 2.03; C14 2.20 -1.57 2.68; H15 2.08 -2.57 3.10; Si(s) -0.28 -0.25 -1.95; Pt(s) -0.06 2.16 -1.24; Pt(s) 1.99 -0.02 -1.18; Si(s) -1.94 0.90 -0.07; Si(s) 3.90 1.07 -0.01; Si(s) 2.91 -1.97 -0.05"}}, "doubts": ["Some of these results are doubtful; see the notes after them."], "notes_on_the_results": {"doubts": ["Pt(CH3)(Cp)* moves an atom of the slab by 0.9 Å, so it doesn't simply lie on the face as that was cut."]}, "run_times": ["a search for a fragment's poses with the learned potential PET-MAD (111 atoms): 1,087 s on 16 vCPUs (AMD EPYC).", "a search for a step's saddles with the learned potential PET-MAD (111 atoms): 1,299 s on 16 vCPUs (AMD EPYC).", "rev-vdW-DF2 search for a saddle and its ends in our DFT code, with the learned potential PET-MAD choosing the steps (111 atoms): 1,322 s on 16 vCPUs (Intel Xeon).", "rev-vdW-DF2 relaxation of a slab in our DFT code (96 atoms): 43 s on 16 vCPUs (AMD EPYC).", "rev-vdW-DF2 single point on a slab in our DFT code, with a search for lower electronic states, 3 runs (96 to 111 atoms): 36 to 480 s each on 16 vCPUs (AMD EPYC, Intel Xeon).", "r²SCAN+rVV10 single point on a slab in our DFT code, with a search for lower electronic states, 2 runs (96 to 111 atoms): 139 to 265 s each on 16 vCPUs (AMD EPYC, Intel Xeon).", "optB88-vdW single point on a slab in our DFT code, with a search for lower electronic states, 2 runs (96 to 111 atoms): 39 to 52 s each on 16 vCPUs (AMD EPYC).", "RPBE single point on a slab in our DFT code, with a search for lower electronic states, 2 runs (96 to 111 atoms): 25 to 46 s each on 16 vCPUs (AMD EPYC).", "searches for saddles and their ends with a learned potential, and not DFT (111 atoms): 26 s on one shared H100.", "rev-vdW-DF2 force constants of an adsorbate by finite differences in our DFT code, 3 runs (111 atoms): 807 to 1,038 s each on 16 vCPUs (AMD EPYC, Intel Xeon)."]}